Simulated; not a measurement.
{"formula": "SnTa2Te4", "space_group": "P2_1/c", "property": "Mössbauer parameters", "of": {"nucleus": "119Sn"}, "method": {"name": "r²SCAN+rVV10", "program": "dft", "known_error": "In our tests its isomer shifts missed 27 measured ones by 0.12 mm/s on average, and its splittings were typically a quarter off, and too large for tin(II)."}, "notes": ["The parameters are for atoms at rest. Velocities are for the γ ray of 23.87 keV. The splitting has the sign of eQVzz, for the excited level's tabulated quadrupole moment Q of −132 mb (Stone, IAEA, INDC(NDS)-0833, 2021).", "The isomer shift is against CaSnO₃ or SnO₂, from the density at the nucleus by a straight line that is fitted to the measured shifts of 27 sites. How well it ranks similar crystals hasn't been tested.", "Spin–orbit coupling is left out, which can move the gradients at and beside Sn, Ta and Te. In our tests it moved some heavy elements' by next to nothing, and Bi's in Bi₂Se₃ by over half."], "caution": "The crystal's structure or ground state is in some doubt; see the notes after the results.", "values": {"sites": {"Sn": {"isomer_shift_mm_per_s": 2.03, "quadrupole_splitting_mm_per_s": 3.21, "Vzz_1e21_V_per_m2": -35.7, "asymmetry": 0.73, "Vzz_axis": "at 39° to its shortest bond (to Ta)"}}}, "structure": {"cell": {"a": 6.733, "b": 8.1, "c": 15.174, "beta": 108.85}, "sites": [["Sn", "4e", 0.2503, 0.1255, 0.251], ["Ta", "4e", 0.1422, 0.0277, 0.7497], ["Ta", "4e", 0.358, 0.7214, 0.75], ["Te", "4e", 0.0467, 0.2487, 0.8821], ["Te", "4e", 0.1439, 0.752, 0.8815], ["Te", "4e", 0.3557, -0.0012, 0.6179], ["Te", "4e", 0.4518, 0.4983, 0.6189]], "relaxed_in": "r²SCAN+rVV10", "starting_structure": "a guess, made by putting other elements into another crystal's structure, and relaxing or resizing it with learned potentials"}, "ground_state": {"method": "r²SCAN+rVV10", "program": "dft", "energy_above_hull_meV_per_atom": 0, "magnetic_order": "none"}, "notes_on_the_results": {"notes": ["By Löwdin's projections, Sn's valence shell holds 1.43 s and 2.63 p electrons, of which the p orbital along the axis of Vzz holds 1.14 electrons, and the two across it 0.74 each on average. These counts move charge from anions to cations, so they compare only between sites with like neighbours, and to about 0.03 electron. In our tests such counts followed large changes of a gradient, but not always those of about 10%. In a few test crystals an s electron was worth about +3.6 mm/s of shift, and a p electron −0.4.", "The remaining notes are on the crystal's structure and ground state.", "The ground state's bands, in r²SCAN+rVV10, touch or overlap only slightly, and that functional can close a real gap."]}, "run_times": {"this_property": ["r²SCAN+rVV10 single point with electric field gradients, 2 runs (28 atoms): 31 s (72 k-points) and 62 s (140 k-points) on 16 vCPUs (AMD EPYC).", "r²SCAN+rVV10 single point (28 atoms, 120 k-points): 83 s on 16 vCPUs (AMD EPYC).", "Together these used 47 vCPU-minutes."]}}